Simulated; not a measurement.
{"formula": "TbHo2TmN4", "space_group": "P2/m", "property": "refractive index and optical absorption", "method": {"name": "r²SCAN by independent particles, moved to HSE06's gap, without excitons, local fields, phonons or spin–orbit coupling", "program": "our DFT code", "known_error": "We have no test with 4f electrons held in the core, and in our tests on 54 other crystals with direct gaps over 1.2 eV, it missed the refractive index measured below the gap by 3% on average."}, "notes": ["The onsets share the error of HSE06's gap. In our tests on six semiconductors with 4f electrons in the core, HSE06's gap was narrower than the measured one, mostly an edge of absorption, by 0.35 eV on average and by up to 0.6.", "The remaining notes are on the crystal's structure and ground state.", "Tb, Ho and Tm are calculated as trivalent, with their 4f electrons held in the core, so those moments and levels are left out. Their PAW files are pslibrary's, regenerated with an added f projector that was set by agreement with VASP.", "Tm's empty 4f level may really lie below the conduction band, and narrow the gap."], "caution": "The crystal's structure or ground state is in some doubt; see the notes after the results.", "values": {"refractive_index_at_long_wavelengths": 3.06, "electronic_permittivity": 9.39, "refractive_index_at_589_nm": 2.93, "refractive_index_at_589_nm_by_polarisation": {"at 31° from c": 2.93, "at 51° from a": 2.94, "along b": 2.94}, "birefringence_at_long_wavelengths": 0.003, "birefringence_at_589_nm": 0.012, "abbe_number": null, "onset_of_direct_absorption_at_1_per_μm_eV": 1.21, "onset_above_band_gap_eV": 0.32, "onset_of_direct_absorption_at_10_per_μm_eV": 1.39, "direct_absorption_at_589_nm_per_μm": 21, "efficiency_of_an_ideal_solar_cell_0.5_μm_thick_by_direct_absorption_percent": 22.7}, "structure": {"cell": {"a": 5.945, "b": 3.432, "c": 5.945, "beta": 109.47}, "sites": [["Tb", "1a", 0, 0, 0], ["Ho", "1e", 0.5, 0.5, 0], ["Ho", "1g", 0.5, 0, 0.5], ["Tm", "1f", 0, 0.5, 0.5], ["N", "2m", 0.2491, 0, 0.7469], ["N", "2n", 0.2512, 0.5, 0.2532]], "relaxed_in": "r²SCAN", "starting_structure": "a calculated one from the Alexandria database"}, "ground_state": {"method": "r²SCAN", "program": "our DFT code", "energy_above_hull_meV_per_atom": 7, "magnetic_order_without_4f_moments": "none"}, "notes_on_the_results": {"notes": ["Every transition is moved up by 0.48 eV, which makes the least direct gap 0.89 eV, as in HSE06. That is also its band gap.", "The transition across r²SCAN's least direct gap, at Γ, is weak: its Kane energy 2|p|²/m is 0.05 eV, as a mean over polarisations. That is summed over the 3 transitions within about 0.03 eV of the lowest. The first transition at that point whose mean Kane energy is 1 eV or more lies 0.42 eV higher.", "Direct absorption that is under 1 per μm, but can still matter in a thick piece, begins at the least direct gap of 0.89 eV.", "The polarisations' onsets lie close together: their spread, from where one reaches 1 per μm to where all do, is 0.03 eV.", "Up to 8 eV, the mean ε₂, smoothed by 0.1 eV, has a peak of 6.1 at 1.7 eV.", "Light of 589 nm lies above the direct gap, so the index there is the real part of a complex one, which we haven't tested and which can change fast with the wavelength. The mean index doesn't rise from 656 nm to 486, where it is 3.07 and 2.74, so it has no Abbe number.", "Sunlight (AM1.5G) offers 52.1 mA/cm² above the band gap of 0.89 eV, of which a film 500 nm thick on a mirror, with no reflection at its front, absorbs 41.4. With only the radiative loss of a perfect absorber with that gap, a film's efficiency would be 22.7%. That is as uncertain as the absorption near the edge.", "The shift exceeds the gap that it corrects, so the strength of the absorption near the edge is uncertain. The 4f electrons of Tb, Ho and Tm are held in the core, so every transition from or to them is missing, and the real crystal can absorb light below these onsets.", "The remaining notes are on the crystal's structure and ground state.", "In r²SCAN, a gap as narrow as this crystal's is often half the real one, or less."]}, "run_times": {"this_property": ["Our DFT code, HSE06 single point with band energies (8 atoms, 128 k-points, bands at 2 k-points): 71 s on 16 vCPUs (AMD EPYC).", "Our DFT code, r²SCAN single point with independent-particle optics (8 atoms, 250 k-points, 77 bands, k·p interpolation between the k-points): 87 s on 4 vCPUs (Intel Xeon).", "Our DFT code, r²SCAN single point with independent-particle optics (8 atoms, 250 k-points, 1 k-point for the optics, 30 empty bands): 30 s on 4 vCPUs (Intel Xeon).", "Together these used 27 vCPU-minutes."]}}